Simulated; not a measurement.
{"material": "Ti(0001) on HfC(110) (rock salt structure)", "family": "metal films on conducting carbides and nitrides", "design": {"metal": "Ti(0001)", "substrate": "HfC(110)"}, "interface": "Ti(0001) on HfC(110) (rock salt structure)", "metal_structure": "hcp", "model": "A clean film on a clean face, at 0 K. It is strained to a common cell with at least six of its atoms to a layer, and never to a smaller one or a multiple of that, even where the two lattices match, so it usually meets the face at many different sites. The work of adhesion is the work to part them, or twice the metal's surface energy if that is less. The contact angle follows from it by the Young–Dupré equation.", "method": "r²SCAN+rVV10 with PAW at 450 eV, in the DFT code. The learned potential PET-MAD searched for the face's reconstruction and the film's placing, and DFT relaxed the lowest that it found, with the ceramic's lower half held and the film's outer layers rigid. There is no dipole correction. The ceramic's surface energy is that of the lowest reconstruction that PET-MAD found in short searches of the face's smallest cell and of larger ones, by r²SCAN+rVV10, with its own PAW datasets and a smooth cutoff centred on 390 eV. It was relaxed on the slab's top, and the underside's share was taken off, so that the value is for a slab with it on both faces. A longer search might lower it. Each material's crystal, the ceramic's surface energy, the metal's and an insulator's band edges were calculated once beforehand, and aren't among this design's timed runs. The crystals and edges are from the DFT code, and a surface energy whose method isn't given above is from the DFT code.", "check_against_measurements": {"summary": "The work of adhesion was compared with published wetting, mostly read at second hand (Samsonov 1980, Xiao 1996, Nicholas 1998, Frage 2002, and others). Nearly all is of liquid drops, whose works were divided by 0.78, the median ratio of the liquids' measured tensions to the calculated surface energies. Only six pairs on these crystals were scored, too few for a verdict. Changes between Ag, Cu, Co and Ni on TiN were 0.89 J/m² off, against 1.68 for predicting none. The one change of substrate was 2.7 J/m² off, against a single doubtful angle for Co on ZrN, so the least change is supported only for a change of metal. On TiN and TiC, Ag, Cu, Co and Sn came out 0.5 to 1.2 J/m² too high. Pairs that reacted in the laboratory or were disputed were left out, though some are allowed here, such as Co on TiC. The angle was not scored, and the height is unchecked. Those six are all on the rock salt structure. Two that were found later, Cu on Mo₂C and Ag on Ti₂SnC, were missed by 0.1 and 0.2 J/m². The second was calculated to wet fully, so its value is just twice silver's surface energy. The other structures are unchecked, as are films of Sb, Bi and compounds.", "properties": {"work of adhesion": {"bar": "missed, with an error in a change of 1.30 J/m² where at most 0.45 was allowed, on 4 independent changes where 8 were needed", "least_change_taken_as_resolved": "1.5 J/m²"}}}, "caution": "Some of these results are doubtful; see the notes after them.", "work_of_adhesion_J_per_m2": null, "work_to_part_J_per_m2": null, "work_to_part_before_sides_relax_J_per_m2": null, "work_to_part_by_PET_MAD_J_per_m2": null, "given_back_as_sides_relax_J_per_m2": null, "contact_angle_degrees": null, "metal_surface_energy_J_per_m2": 2.4, "ceramic_surface_energy_mean_of_both_faces_J_per_m2": 3.9, "first_layer_above_highest_ceramic_atom_angstrom": 1.35, "first_layer_to_nearest_ceramic_atom": {"Ti–C": {"least_angstrom": 2.1, "mean_angstrom": 2.59, "film_atoms": 10, "film_atoms_near_the_least": 5, "near_means_within_angstrom": 0.35}, "Ti–Hf": {"least_angstrom": 2.75, "mean_angstrom": 2.94, "film_atoms": 10, "film_atoms_near_the_least": 7, "near_means_within_angstrom": 0.35}}, "in_the_top_angstrom_of_a_cell_of_the_bare_face": "1 C and 1 Hf, for the reconstruction under the film", "area_angstrom2": 75.8, "film_principal_strains": [0.0583, -0.0353], "angle_as_laid_between_film_shortest_in_plane_bond_and_face_shortest_repeat_degrees": 8.9, "k_mesh": [5, 2, 1], "structure_relaxed_by_PET_MAD": {"cell_angstrom": [[3.274, 4.63, 0.0], [-9.822, 9.26, 0.0], [0.0, 0.0, 26.674]], "elements": ["C", "C", "C", "C", "C", "Hf", "Hf", "Hf", "Hf", "Hf", "C", "C", "C", "C", "C", "Hf", "Hf", "Hf", "Hf", "Hf", "C", "C", "C", "C", "C", "Hf", "Hf", "Hf", "Hf", "Hf", "C", "C", "C", "C", "C", "Hf", "Hf", "Hf", "Hf", "Hf", "C", "C", "C", "C", "C", "Hf", "Hf", "Hf", "Hf", "Hf", "Ti", "Ti", "Ti", "Ti", "Ti", "Ti", "Ti", "Ti", "Ti", "Ti", "Ti", "Ti", "Ti", "Ti", "Ti", "Ti", "Ti", "Ti", "Ti", "Ti", "Ti", "Ti", "Ti", "Ti", "Ti", "Ti", "Ti", "Ti", "Ti", "Ti", "Ti", "Ti", "Ti", "Ti", "Ti", "Ti", "Ti", "Ti", "Ti", "Ti"], "positions_angstrom": [[-6.548, 11.575, 5.5], [-3.274, 6.945, 5.5], [-6.548, 6.945, 5.5], [0.0, 2.315, 5.5], [0.0, 6.945, 5.5], [-6.548, 9.261, 5.58], [-3.274, 4.631, 5.58], [-3.274, 9.261, 5.58], [-0.0, 0.001, 5.58], [-0.0, 4.631, 5.58], [-4.912, 9.261, 7.022], [-1.638, 4.631, 7.022], [-4.912, 4.631, 7.022], [-8.186, 9.261, 7.022], [1.637, 4.631, 7.022], [-4.911, 11.576, 7.056], [-1.637, 6.946, 7.056], [-4.911, 6.946, 7.056], [1.637, 2.316, 7.056], [-1.637, 2.316, 7.056], [-6.548, 11.576, 8.716], [-3.274, 6.945, 8.716], [-6.548, 6.945, 8.716], [0.0, 2.315, 8.716], [0.0, 6.945, 8.716], [-6.548, 9.26, 8.716], [-3.274, 4.63, 8.716], [-3.274, 9.26, 8.716], [0.0, 0.0, 8.716], [0.0, 4.63, 8.716], [-4.918, 9.247, 10.356], [-1.634, 4.629, 10.373], [-4.934, 4.581, 10.361], [-8.175, 9.277, 10.362], [1.663, 4.68, 10.371], [-4.912, 11.578, 10.346], [-1.726, 6.924, 10.291], [-4.952, 6.923, 10.348], [1.676, 2.341, 10.354], [-1.547, 2.337, 10.293], [-6.529, 11.598, 12.076], [-3.369, 6.868, 12.019], [-6.582, 6.924, 12.07], [0.066, 2.394, 12.066], [-0.026, 6.96, 12.822], [-6.538, 9.257, 11.862], [-3.307, 4.595, 11.84], [-3.297, 9.2, 11.867], [0.036, 0.058, 11.873], [0.036, 4.661, 11.845], [3.559, 9.952, 14.53], [1.991, 7.333, 13.65], [-0.53, 8.677, 14.498], [1.186, 11.258, 13.584], [-1.765, 11.452, 13.492], [-4.927, 11.588, 13.465], [-0.312, 13.814, 14.643], [-3.444, 13.95, 14.672], [-6.574, 13.997, 14.684], [-4.835, 16.323, 13.476], [2.167, 6.009, 16.532], [4.244, 7.995, 16.282], [1.364, 8.836, 16.424], [2.67, 11.252, 16.642], [-0.15, 11.35, 16.222], [-3.113, 11.697, 16.287], [-1.873, 9.188, 16.718], [-1.626, 14.135, 16.741], [-4.664, 14.59, 16.718], [-6.016, 11.996, 16.308], [3.881, 9.902, 18.861], [2.244, 7.587, 18.861], [-0.703, 8.05, 18.861], [0.934, 10.365, 18.861], [-2.013, 10.828, 18.861], [-4.959, 11.292, 18.861], [-0.376, 13.144, 18.861], [-3.322, 13.607, 18.861], [-6.269, 14.07, 18.861], [-4.632, 16.385, 18.861], [2.134, 5.89, 21.174], [3.772, 8.205, 21.174], [0.825, 8.668, 21.174], [2.462, 10.983, 21.174], [-0.485, 11.446, 21.174], [-3.431, 11.909, 21.174], [-2.122, 9.131, 21.174], [-1.794, 14.224, 21.174], [-4.741, 14.687, 21.174], [-6.378, 12.372, 21.174]]}, "structure_relaxed_by_DFT": {"cell_angstrom": [[3.274, 4.63, 0.0], [-9.822, 9.26, 0.0], [0.0, 0.0, 26.674]], "elements": ["C", "C", "C", "C", "C", "Hf", "Hf", "Hf", "Hf", "Hf", "C", "C", "C", "C", "C", "Hf", "Hf", "Hf", "Hf", "Hf", "C", "C", "C", "C", "C", "Hf", "Hf", "Hf", "Hf", "Hf", "C", "C", "C", "C", "C", "Hf", "Hf", "Hf", "Hf", "Hf", "C", "C", "C", "C", "C", "Hf", "Hf", "Hf", "Hf", "Hf", "Ti", "Ti", "Ti", "Ti", "Ti", "Ti", "Ti", "Ti", "Ti", "Ti", "Ti", "Ti", "Ti", "Ti", "Ti", "Ti", "Ti", "Ti", "Ti", "Ti", "Ti", "Ti", "Ti", "Ti", "Ti", "Ti", "Ti", "Ti", "Ti", "Ti", "Ti", "Ti", "Ti", "Ti", "Ti", "Ti", "Ti", "Ti", "Ti", "Ti"], "positions_angstrom": [[-6.548, 11.575, 5.5], [-3.274, 6.945, 5.5], [-6.548, 6.945, 5.5], [0.0, 2.315, 5.5], [0.0, 6.945, 5.5], [-6.548, 9.261, 5.58], [-3.274, 4.631, 5.58], [-3.274, 9.261, 5.58], [-0.0, 0.001, 5.58], [-0.0, 4.631, 5.58], [-4.912, 9.261, 7.022], [-1.638, 4.631, 7.022], [-4.912, 4.631, 7.022], [-8.186, 9.261, 7.022], [1.637, 4.631, 7.022], [-4.911, 11.576, 7.056], [-1.637, 6.946, 7.056], [-4.911, 6.946, 7.056], [1.637, 2.316, 7.056], [-1.637, 2.316, 7.056], [-6.548, 11.576, 8.716], [-3.274, 6.945, 8.716], [-6.548, 6.945, 8.716], [0.0, 2.315, 8.716], [0.0, 6.945, 8.716], [-6.548, 9.26, 8.716], [-3.274, 4.63, 8.716], [-3.274, 9.26, 8.716], [0.0, 0.0, 8.716], [0.0, 4.63, 8.716], [-4.922, 9.25, 10.348], [-1.632, 4.626, 10.369], [-4.938, 4.587, 10.35], [-8.178, 9.268, 10.355], [1.663, 4.67, 10.357], [-4.91, 11.571, 10.316], [-1.721, 6.925, 10.288], [-4.939, 6.922, 10.316], [1.666, 2.333, 10.326], [-1.557, 2.33, 10.282], [-6.527, 11.574, 12.085], [-3.35, 6.877, 12.002], [-6.567, 6.925, 12.057], [0.062, 2.37, 12.044], [-0.032, 6.947, 12.714], [-6.541, 9.255, 11.849], [-3.314, 4.572, 11.838], [-3.296, 9.191, 11.854], [0.03, 0.05, 11.865], [0.041, 4.673, 11.85], [3.656, 9.901, 14.517], [1.928, 7.346, 13.591], [-0.522, 8.683, 14.492], [1.255, 11.197, 13.591], [-1.718, 11.428, 13.477], [-4.882, 11.594, 13.473], [-0.246, 13.858, 14.652], [-3.358, 14.011, 14.682], [-6.468, 14.058, 14.663], [-4.848, 16.374, 13.497], [2.236, 6.101, 16.49], [4.278, 8.112, 16.302], [1.292, 8.878, 16.462], [2.662, 11.24, 16.602], [-0.138, 11.404, 16.267], [-3.061, 11.742, 16.302], [-1.809, 9.216, 16.69], [-1.58, 14.212, 16.721], [-4.654, 14.68, 16.68], [-5.966, 12.073, 16.333], [3.886, 9.951, 18.829], [2.249, 7.636, 18.829], [-0.697, 8.098, 18.829], [0.94, 10.414, 18.829], [-2.007, 10.877, 18.829], [-4.954, 11.34, 18.829], [-0.37, 13.192, 18.829], [-3.316, 13.655, 18.829], [-6.263, 14.118, 18.829], [-4.626, 16.433, 18.829], [2.14, 5.938, 21.142], [3.777, 8.253, 21.142], [0.831, 8.716, 21.142], [2.468, 11.031, 21.142], [-0.479, 11.494, 21.142], [-3.426, 11.957, 21.142], [-2.116, 9.179, 21.142], [-1.789, 14.272, 21.142], [-4.735, 14.735, 21.142], [-6.372, 12.42, 21.142]]}, "notes_on_the_results": {"warnings": ["The ceramic's top, from which the height is taken, is at its highest C, and 0.77 Å above the bare face's. Of the atoms in its outer 1 Å, 4 of 5 C have risen by 0.11 to 0.77 Å. The rest have kept their heights within 0.1 Å.", "The film wasn't laid on the reconstruction whose surface energy is given, but on a costlier one. On the lower one its height, its structure and any barrier could differ a good deal."], "why_null": "Values of work_of_adhesion_J_per_m2, work_to_part_J_per_m2, work_to_part_before_sides_relax_J_per_m2, work_to_part_by_PET_MAD_J_per_m2, given_back_as_sides_relax_J_per_m2 and contact_angle_degrees that aren't known to be sound are left out."}, "run_times": ["search of a film's placings with PET-MAD (90 atoms): 61 s on 16 vCPUs (AMD EPYC).", "r²SCAN+rVV10 relaxation of a slab, 5 runs (40 to 90 atoms): 61 to 1,251 s each on 16 vCPUs (AMD EPYC, Intel Xeon)."]}